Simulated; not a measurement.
{"formula": "ZrVSn", "space_group": "I4/mmm", "property": "magnetic ground state among collinear orders", "method": {"name": "r²SCAN", "program": "dft", "known_error": "On metals of V to Ni other than oxides and halides in our tests, it told rightly whether a magnet has a net moment or is an antiferromagnet in 82 of 96, made strong magnets' net moments 14% too large on average, and gave moments to 13 of 22 that have no magnetic order. Its competing phases and elements may have used any of our builds. Put on one zero, their energies agreed within 0.13 meV per atom in nine of ten, but about one magnetic run in fifty ended in another state."}, "notes": ["The moments are spins alone, and a site's is that within a sphere whose radius is about 0.4 of its atom's shortest bond.", "The values with spin–orbit coupling rest on a further run, with no atom moved and the spins started along c. All the others leave it out.", "Plain r²SCAN's moments in the antiferromagnetic metals that we tested were about right where the measured ones are large, but 1 to 2 μB too high where those are about 2 μB or less. Plain r²SCAN also gives moments, small or large, to many metals that have no magnetic order.", "r²SCAN's large moments on V made several metals' volumes over 5% too large in our tests."], "caution": "Some of these results are doubtful; see the notes after them.", "structure": {"cell": {"a": 3.996, "c": 15.203}, "sites": [["Zr", "4e", 0, 0, 0.1749], ["V", "4c", 0, 0.5, 0], ["Sn", "4e", 0, 0, 0.3699]], "relaxed_in": "r²SCAN", "starting_structure": "a calculated one from the Alexandria database"}, "values": {"magnetic_order": "antiferromagnetic", "kind_of_order_is_decided_in_this_method": true, "net_moment_μB_per_formula_unit": 0.0, "site_moments_μB": {"V": [1.88, -1.88]}, "with_spin_orbit": {"sizes_of_spin_moments_μB": {"V": 1.88}}, "without_it_on_the_same_k_points": {"sizes_of_spin_moments_μB": {"V": 1.88}}, "list_of_orders": [{"order": "the ground state's order (spins opposed in all of the V–V pairs at 2.79 Å and all at 7.57 Å)", "energy_meV_per_magnetic_atom": -163}, {"order": "spins opposed in all of the V–V pairs at 2.79 Å and half at 7.57 Å", "energy_meV_per_magnetic_atom": -160}, {"order": "spins opposed in all of the V–V pairs at 2.79 Å and none at 7.57 Å", "energy_meV_per_magnetic_atom": -158}, {"order": "spins opposed in half of the V–V pairs at 2.79 Å and all at 7.57 Å (1.0 μB on V)", "energy_meV_per_magnetic_atom": -34}, {"order": "no moments", "energy_meV_per_magnetic_atom": 0}]}, "ground_state": {"method": "r²SCAN", "program": "dft", "energy_above_hull_meV_per_atom": 53}, "notes_on_the_results": {"notes": ["By their coarse meshes of k-points, the list's energies can be several meV off.", "Spins are opposed in all of the V–V pairs at 2.83 Å and in none at 4.00 Å. The spins form alternating (101) layers, 1.9 Å apart. Only some starts reach its moments, and DFT often gives such a metal moments that the real one lacks, so this one's may not be real.", "This is the lowest state found from 11 collinear starts. The list's distances and energies, per V, are from rougher runs with fewer k-points, on the structure relaxed from parallel spins. With the two compared states relaxed and with the full k-points, this state lies 192 meV per V below the state without moments. The list leaves out further states, from −29 up."]}}